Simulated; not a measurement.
{"formula": "MgSe", "space_group": "Pmmn", "property": "electric field gradients and quadrupole couplings", "method": {"name": "r²SCAN+rVV10", "program": "dft", "known_error": "In our tests on 74 crystals, 83 quadrupole couplings of various elements lay typically 10% from the measured ones, and within 25% four times in five, though small ones can be far off."}, "notes": ["The gradients are for atoms at rest. Vzz is the tensor's principal value of largest size. A coupling is the size of eQVzz/h, for the isotope's tabulated quadrupole moment Q (Stone, IAEA, INDC(NDS)-0833, 2021). A site's number counts its element's sites in the structure's order.", "The remaining notes are on the crystal's structure and ground state.", "The gap in r²SCAN+rVV10 is typically 20 to 30% too narrow, by our tests."], "structure": {"origin_choice": 2, "cell": {"a": 4.213, "b": 13.023, "c": 6.063}, "sites": [["Mg", "2a", 0.25, 0.25, 0.0686], ["Mg", "4e", 0.25, 0.599, 0.4368], ["Se", "2b", 0.25, 0.75, 0.1693], ["Se", "4e", 0.25, 0.0923, 0.3188]], "relaxed_in": "r²SCAN+rVV10", "starting_structure": "a calculated one from the Alexandria database"}, "values": {"sites": {"Mg1": {"Vzz_1e21_V_per_m2": -0.21, "asymmetry": 0.75, "Vzz_axis": "along a", "isotope": "25Mg", "quadrupole_coupling_size_MHz": 1.03, "highest_NQR_line_MHz": 0.285}, "Mg2": {"Vzz_1e21_V_per_m2": 0.92, "asymmetry": 0.38, "Vzz_axis": "at 87° to its shortest bond (to Se)", "isotope": "25Mg", "quadrupole_coupling_size_MHz": 4.43, "highest_NQR_line_MHz": 1.29}, "Se1": {"Vzz_1e21_V_per_m2": -0.71, "asymmetry": 0.78}, "Se2": {"Vzz_1e21_V_per_m2": -4.32, "asymmetry": 0.8}}}, "ground_state": {"method": "r²SCAN+rVV10", "program": "dft", "energy_above_hull_meV_per_atom": 100, "magnetic_order": "none"}, "notes_on_the_results": {"notes": ["The remaining notes are on the crystal's structure and ground state.", "The crystal lies 100 meV per atom above another structure of this formula, a measured one (COD 9008673) in space group Fm-3m."]}, "run_times": {"this_property": ["r²SCAN+rVV10 single point with electric field gradients (12 atoms, 120 k-points): 23 s on 4 vCPUs (AMD EPYC)."]}}